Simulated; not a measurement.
{"formula": "La2Al17", "space_group": "R-3m", "property": "relaxed structure and formation energy", "method": {"name": "r²SCAN", "program": "dft", "known_error": "On alloys and other crystals with few anions or none in our tests, it missed measured formation enthalpies by 0.05 eV per atom and volumes by 1.5% on average. Its competing phases and elements may have used one too. Put on one zero, their energies agreed within 0.13 meV per atom in nine of ten, but about one magnetic run in fifty ended in another state."}, "notes": ["A learned potential took the relaxation's first steps, and DFT finished it. No distortion of lower symmetry was looked for, except any that an order of spins or orbitals brings, so the crystal may be unstable against one.", "The hull is built from a list of measured and predicted phases of these elements, in the same method. Most of those were relaxed by a learned potential and then loosely by DFT, which in a few left the potential's cell as it was.", "The states at the Fermi level are averaged over about 0.1 eV.", "A label such as Al1 counts that element's sites, in the structure's order.", "The formation energy is relative to double hcp La and fcc Al.", "Our list of phases has no other structure of this formula, so none was compared."], "values": {"formation_energy_eV_per_atom": -0.181, "energy_above_hull_meV_per_atom": 23, "cohesive_energy_eV_per_atom": 3.81, "band_gap_eV": 0.0, "states_at_fermi_level_per_eV_per_atom": 0.49, "unenhanced_sommerfeld_coefficient_mJ_per_K2_per_mol_of_atoms": 1.15, "density_g_per_cm3": 3.5, "volume_Å3_per_atom": 18.37, "magnetic_order": "none", "dimensions_of_bonding": 3, "is_polar": false, "nearest_neighbours_Å": {"Al–Al": 2.66, "La–Al": 3.3}, "neighbours": {"La": "19 Al at 3.30 to 3.60 Å", "Al1": "13 Al at 2.66 to 3.06 Å and 1 La at 3.30 Å", "Al2": "10 Al (4 at 2.67, 4 at 2.74 and 2 at 2.88 Å) and 2 La at 3.60 Å [icosahedron]", "Al3": "10 Al at 2.67 to 3.06 Å and 2 La at 3.36 Å [distorted icosahedron]", "Al4": "9 Al at 2.73 to 2.96 Å and 3 La (1 at 3.36, 1 at 3.50 and 1 at 3.59 Å) [distorted icosahedron]"}, "lowest_mixture_of_other_formulas": [{"formula": "Al", "share_of_atoms": 0.509}, {"formula": "La3Al11", "space_group": "Immm", "share_of_atoms": 0.491, "formation_energy_eV_per_atom": -0.414, "structure_is_from": "the Materials Project"}], "energy_above_that_mixture_meV_per_atom": 23}, "structure": {"cell": {"a": 9.427, "c": 13.605}, "sites": [["La", "6c", 0, 0, 0.3401], ["Al", "6c", 0, 0, 0.0976], ["Al", "9d", 0.5, 0, 0.5], ["Al", "18f", 0.2919, 0, 0], ["Al", "18h", 0.1656, 0.8344, 0.4864]], "relaxed_in": "r²SCAN", "before_relaxation": {"source": "a calculated one from the Open Quantum Materials Database", "space_group": "R-3m", "cell": {"a": 9.502, "c": 13.672}, "sites": [["La", "6c", 0, 0, 0.3391], ["Al", "6c", 0, 0, 0.0979], ["Al", "9d", 0.5, 0, 0.5], ["Al", "18f", 0.294, 0, 0], ["Al", "18h", 0.1649, 0.8351, 0.4857]]}}, "notes_on_the_results": {"notes": ["The relaxed crystal is itself among the listed phases, one from OQMD.", "No moments survive from a start with parallel spins."]}, "run_times": {"relaxation_and_ground_state": ["The learned potential PET-MAD, first guess at the structure, which DFT may not use (19 atoms): 11 s on 4 vCPUs (AMD EPYC).", "r²SCAN single point, 4 runs (19 atoms): from 9 s (108 k-points, spin-polarised, light settings) to 18 s (7×7×7 k-mesh) on 4 vCPUs, summing to 51 s.", "r²SCAN relaxation, 2 runs (19 atoms): 14 s (112 k-points, 4 steps) and 16 s (7×7×7 k-mesh, 5 steps) on 4 vCPUs (AMD EPYC 9R45).", "r²SCAN single point with band energies (19 atoms, 175 k-points, bands at 92 k-points): 22 s on 4 vCPUs (AMD EPYC 9R45).", "Together these used 7.6 vCPU-minutes."]}}